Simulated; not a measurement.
{"molecule": "NiO(OH)", "what": "The cross section and rate for the ionisation of hydroxooxonickel by electrons, with its polarisability, in the gas", "formula": "HNiO2", "ligands": {"OH": "hydroxo"}, "about": "Each species is calculated as one molecule in vacuum, in its lowest form found. Molecules are chosen to fill series, and some have never been made.", "series": ["The ions of MO(OH), in the gas", "The ions of Ni(O)X, in the gas"], "method": {"structure": "The lowest form found of the neutral, a quartet, from starts that the learned potential OrbMol-v2 proposed. It was relaxed in ωB97X-D3(BJ), in PySCF.", "cross_section": "The binary-encounter-Bethe (BEB) model of Kim and Rudd (Phys. Rev. A 50, 3954), a formula with no fitted constant, on the binding and kinetic energies of Hartree–Fock orbitals from PySCF 2.15.1. Those are in def2-TZVP. The level with the largest share (89%) of the orbital that ωB97X-D3(BJ)'s ion lacks is moved to ωB97M-V's vertical ionisation energy, as is any that lies above that, and the others keep Hartree–Fock's energies, which are often too deep. The rates depend strongly on those levels, so they're rougher than the peak. It's the total over all the ions that a collision gives, but leaves out excitation followed by autoionisation. Orbitals of like energies are listed together. Atoms beyond Ne have that basis uncontracted, and SBKJC core potentials, after Huo and Kim (Chem. Phys. Lett. 319, 576). Ionisation from those cores is left out.", "on_G₀W₀'s_levels": "The same sum, on ωB97X-D3(BJ)'s orbitals in that basis, with their binding energies from PySCF's G₀W₀ (density-fitted, by analytic continuation), and with no level moved. Each estimates a band of the photoelectron spectrum, without spin–orbit coupling, though beyond about 20 eV a real band often breaks up into satellites. Levels that DFT puts deeper than 40 eV only keep DFT's energies, and are marked so. A level's make-up is Löwdin's, in the free atoms' orbitals. Each spin has levels of its own, which only roughly stand for the ion's multiplets.", "dipole_and_polarisability": "ωB97M-V without its VV10 term, in PySCF, with all electrons in x2c-TZVPPall and diffuse functions. The polarisability is the electronic part alone, from the dipole in small static fields."}, "checks_against_measurements": ["On 1 measured peak cross section of a transition metal's compound, BEB on Hartree–Fock's levels is off by 0.30 Å² (2.0%), but that is too few to judge. BEB on G₀W₀'s levels is off by 9.7%.", "The rates, and the cross sections away from the peak, aren't checked.", "On 23 measured first photoelectron bands of transition metals' compounds (mostly closed shells), G₀W₀ is off by a mean of 0.25 eV (2.6%) and at most 0.7 eV, which passes the limit of 5% that was set beforehand. Their deeper levels aren't checked.", "On 16 measured polarisabilities (of hydrides, halides, three metallocenes and OsO4), ωB97M-V is off by a mean of 0.31 Å³ (3.6%), which passes the limit of 6% that was set beforehand, as do its trends. It had no case like this one, so this counts as unchecked."], "doubts": ["Some of these results are doubtful; see the notes after them."], "vertical_ionisation_energy_eV": {"ωB97M-V": 10.76, "PBE0-D3(BJ)": 10.64, "r²SCAN-D4": 10.46, "B2GP-PLYP-D3(BJ)": 10.27, "CCSD(T)": 10.66}, "Hartree–Fock_orbitals_[binding_eV,kinetic_eV,electrons]": [[12.6, 55.5, 1], [12.7, 72.0, 1, "moved to the ionisation energy"], [13.0, 59.0, 1], [13.1, 67.1, 2], [13.7, 93.7, 1], [14.3, 68.9, 1], [14.3, 85.5, 1], [16.0, 104.0, 1], [16.1, 136.5, 1], [16.9, 68.7, 1], [17.2, 239.2, 1], [18.0, 205.4, 1], [19.0, 143.2, 1], [19.7, 239.9, 2], [21.1, 215.0, 1], [21.6, 202.0, 1], [22.0, 240.4, 1], [31.3, 79.1, 1], [34.7, 74.0, 2], [36.0, 83.6, 1], [87.0, 125.6, 3], [94.0, 127.6, 3], [133.6, 66.2, 1], [139.6, 67.0, 1], [558.9, 794.5, 4]], "BEB_cross_section_Å²": {"12 eV": 0.0398, "15 eV": 0.379, "20 eV": 1.35, "30 eV": 3.03, "50 eV": 4.78, "70 eV": 5.48, "100 eV": 5.78, "200 eV": 5.31, "500 eV": 3.6, "1000 eV": 2.34}, "its_peak": {"eV": 109, "Å²": 5.79}, "BEB_rate_coefficient_for_Maxwellian_electrons_m³_per_s": {"kT = 2 eV": {"value": 5.3e-17, "with_the_methods'_highest_and_lowest_ionisation_energies": [5.3e-17, 6.1e-17]}, "kT = 3 eV": {"value": 5.8e-16, "with_the_methods'_highest_and_lowest_ionisation_energies": [5.8e-16, 6.2e-16]}, "kT = 5 eV": {"value": 4.8e-15, "with_the_methods'_highest_and_lowest_ionisation_energies": [4.8e-15, 4.9e-15]}, "kT = 10 eV": {"value": 3e-14, "with_the_methods'_highest_and_lowest_ionisation_energies": [3e-14, 3e-14]}}, "on_G₀W₀'s_levels": {"G₀W₀_levels_[binding_eV,kinetic_eV,electrons,make-up]": [[11.1, 57.8, 1, "96% O 2p"], [11.1, 107.2, 1, "85% O 2p"], [11.4, 204.7, 1, "82% Ni 3d"], [11.5, 236.2, 1, "99% Ni 3d"], [11.6, 79.7, 1, "89% O 2p"], [11.6, 101.0, 1, "73% O 2p"], [12.2, 117.2, 1, "61% O 2p, 26% Ni 3d"], [12.3, 94.3, 1, "68% O 2p, 31% Ni 3d"], [12.3, 163.2, 1, "58% Ni 3d, 36% O 2p"], [12.6, 71.4, 1, "95% O 2p"], [12.8, 117.4, 1, "75% O 2p, 23% Ni 3d"], [13.1, 239.8, 2, "98% Ni 3d"], [13.5, 122.4, 1, "55% O 2p, 40% Ni 3d"], [14.8, 103.5, 1, "65% O 2p, 22% Ni 3d"], [15.3, 204.9, 1, "82% Ni 3d"], [15.5, 172.8, 1, "65% Ni 3d, 32% O 2p"], [16.8, 70.4, 1, "68% O 2p"], [17.3, 119.6, 1, "50% O 2p, 38% Ni 3d"], [27.7, 81.5, 1, "91% O 2s"], [30.2, 78.2, 3, "81% O 2s"], [75.2, 125.3, 3, "100% Ni 3p", "DFT's"], [77.2, 126.2, 2, "100% Ni 3p", "DFT's"], [79.5, 127.1, 1, "99% Ni 3p", "DFT's"], [116.3, 65.9, 1, "99% Ni 3s", "DFT's"], [118.9, 66.5, 1, "99% Ni 3s", "DFT's"], [523.2, 793.9, 4, "100% O 1s", "DFT's"]], "BEB_cross_section_Å²": {"12 eV": 0.0831, "15 eV": 0.747, "20 eV": 2.06, "30 eV": 3.96, "50 eV": 5.96, "70 eV": 6.75, "100 eV": 7.1, "200 eV": 6.56, "500 eV": 4.47, "1000 eV": 2.91}, "its_peak": {"eV": 110, "Å²": 7.12}, "BEB_rate_coefficient_for_Maxwellian_electrons_m³_per_s": {"kT = 2 eV": 9.9e-17, "kT = 3 eV": 9.7e-16, "kT = 5 eV": 7.1e-15, "kT = 10 eV": 4e-14}, "agreement": "Its first level, at 11.09 eV, is 3% above ωB97M-V's vertical ionisation energy without its spin–orbit shift. Its peak is 23% above that on Hartree–Fock's levels, and its rate at kT = 3 eV is 68% above theirs."}, "in_ωB97M-V": {"dipole_moment_D": 1.82, "mean_polarisability_Å³": 5.29}, "atoms_in_ωB97X-D3(BJ)_Å": "Ni 0.000 0.000 0.000; O -0.192 1.635 -0.237; O 0.191 -1.688 0.407; H 0.285 -2.388 -0.241", "notes_on_the_results": {"doubts": ["In ωB97M-V, NiO(OH)⁺ at the neutral's structure is a mixture of spins (⟨S²⟩ is 2.86, against 2.00 for a pure triplet), and no energy is corrected for that."]}, "run_times": ["ωB97X-D3(BJ) relaxations of a neutral species, with its vibrations, and its single points in four functionals and with spin–orbit coupling, and its ions at that structure, its Hartree–Fock orbitals and its dipole in small fields, in PySCF (4 atoms): 816 s on 4 vCPUs (AMD EPYC).", "ωB97X-D3(BJ) single points of a neutral and its cation, with the neutral's Hartree–Fock orbitals and G0W0 levels, in PySCF (4 atoms): 37 s on 4 vCPUs (Intel Xeon)."]}